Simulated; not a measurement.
{"series": "Short-range repulsion between Cl and another atom", "what_changes": "the other atom's element", "about": "These values are gathered from the members' own records, and the series may have further members that aren't given here. A pair of members is compared in the methods that have both. The methods disagree on it if two put it in opposite orders, each by more than any stated margin, and it's otherwise too close to tell if one is within that margin. Signs are counted likewise. A percentage is null where the mean size is within the margin. Agreement between methods doesn't show that they're right.", "quantities": [{"quantity": "the closest approach at 10 eV, in Å", "methods_and_checks": [{"for": ["H", "He", "Li", "Be", "B", "C", "N", "O", "F", "Ne", "Na", "Mg", "Al", "Si", "P", "S", "Cl", "Ar", "K", "Ca", "Sc", "Ti", "V", "Cr", "Mn", "Fe", "Co", "Ni", "Cu", "Zn", "Ga", "Ge", "As", "Se", "Br", "Kr", "Rb", "Sr", "Y", "Zr", "Nb", "Mo", "Ru", "Rh", "Pd", "Ag", "Cd", "Sn", "Sb", "Te", "I", "Xe", "Cs", "Ba", "La", "Lu", "Hf", "Ta", "W", "Re", "Os", "Ir", "Pt", "Au", "Hg", "Tl", "Pb", "Bi"], "about": "All-electron calculations in PySCF, spin-unrestricted, with scalar relativity (spin-free X2C), Gaussian nuclei, density fitting and no spin–orbit coupling. The basis is Dyall's uncontracted all-electron triple-zeta one, to which we added even-tempered diffuse functions, and d and f functions in its gaps. It has no counterpoise correction. Of the functionals, r²SCAN is the main one, and only ωB97M-V has a term for dispersion. At each distance r²SCAN searched the spins and the numbers of filled σ, π, δ and φ orbitals, in the like double-zeta basis, with real orbitals and the symmetry C2v. It moved one electron at a time, tried the neighbouring distances' configurations and orbitals, and tried opposite spins on the two atoms. The other methods ranked up to twelve of its configurations within 2 eV of its lowest, in that basis. Its own lowest few and each of theirs were then run in the triple-zeta basis, where each method gives its lowest. They all start from r²SCAN's orbitals, so they can miss a state that it puts higher or lacks, as where Hartree–Fock would part the two spins further, or slide into another of the same symmetry. No solution's stability was tested, so one may be a saddle point, and too high. For each free atom, up to eight within 2 eV were run in every method. A d-block atom was also run from every high-spin filling of its s and d orbitals, and of their hybrids. Under about 100 eV, Hartree–Fock then made a like search of its own for the pair, and gives the lower of its two results. MP2 and CCSD(T) weren't run on that search's states. The turning point of a head-on collision with that energy in the centre-of-mass frame, by interpolating each method's energies. MP2 and CCSD(T) freeze the inner shells of heavy pairs. Hartree–Fock has no correlation, so it's also tallied apart. Pairs of noble gases missed our check against 26 curves of 14 pairs, which were fitted to the scattering of fast beams between 1954 and 1974, and mostly come from one review (Leonas, Sov. Phys. Usp. 15, 266 (1973)). At the middles of those curves, from 0.4 to 78 eV, r²SCAN's closest approach is off by a mean 5.4% (the mark was 5%, the signed mean is +3.7% and the worst 13%), CCSD(T)'s by 5.4% and the ZBL formula's by 9.7%. In its changes between pairs, of a mean 0.61 Å, r²SCAN is off by 21% (the mark was a third), with the right sign in 219 of the 222 over 0.1 Å. Other pairs are unchecked."}, {"for": ["Tc"], "about": "All-electron calculations in PySCF, spin-unrestricted, with scalar relativity (spin-free X2C), Gaussian nuclei, density fitting and no spin–orbit coupling. The basis is Dyall's uncontracted all-electron triple-zeta one, to which we added even-tempered diffuse functions, and d and f functions in its gaps. It has no counterpoise correction. Of the functionals, r²SCAN is the main one, and only ωB97M-V has a term for dispersion. At each distance r²SCAN searched the spins and the numbers of filled σ, π, δ and φ orbitals, in the like double-zeta basis, with real orbitals and the symmetry C2v. It moved one electron at a time, tried the neighbouring distances' configurations and orbitals, and tried opposite spins on the two atoms. The other methods ranked up to twelve of its configurations within 2 eV of its lowest, in that basis. Its own lowest few and each of theirs were then run in the triple-zeta basis, where each method gives its lowest. They all start from r²SCAN's orbitals, so they can miss a state that it puts higher or lacks, as where Hartree–Fock would part the two spins further, or slide into another of the same symmetry. No solution's stability was tested, so one may be a saddle point, and too high. For each free atom, up to eight within 2 eV were run in every method. A d-block atom was also run from every high-spin filling of its s and d orbitals, and of their hybrids. Under about 100 eV, Hartree–Fock then made a like search of its own for the pair, and gives the lower of its two results. MP2 and CCSD(T) weren't run on that search's states. Since r²SCAN doesn't keep Tc's d⁵s², every method, with MP2 and CCSD(T), was also run under about 15 eV from the free atoms' Hartree–Fock orbitals, with Tc in that state and any spins opposed, and gives its lowest result. The turning point of a head-on collision with that energy in the centre-of-mass frame, by interpolating each method's energies. MP2 and CCSD(T) freeze the inner shells of heavy pairs. Hartree–Fock has no correlation, so it's also tallied apart. Pairs of noble gases missed our check against 26 curves of 14 pairs, which were fitted to the scattering of fast beams between 1954 and 1974, and mostly come from one review (Leonas, Sov. Phys. Usp. 15, 266 (1973)). At the middles of those curves, from 0.4 to 78 eV, r²SCAN's closest approach is off by a mean 5.4% (the mark was 5%, the signed mean is +3.7% and the worst 13%), CCSD(T)'s by 5.4% and the ZBL formula's by 9.7%. In its changes between pairs, of a mean 0.61 Å, r²SCAN is off by 21% (the mark was a third), with the right sign in 219 of the 222 over 0.1 Å. Other pairs are unchecked."}], "members": [{"member": "H", "r²SCAN": 0.746, "LDA": 0.741, "PBE0": 0.747, "ωB97M-V": 0.745, "Hartree–Fock": 0.76, "MP2": 0.745, "CCSD(T)": 0.745}, {"member": "He", "r²SCAN": 1.051, "LDA": 1.026, "PBE0": 1.048, "ωB97M-V": 1.053, "Hartree–Fock": 1.077, "MP2": 1.056, "CCSD(T)": 1.058}, {"member": "Li", "r²SCAN": 1.134, "LDA": 1.115, "PBE0": 1.132, "ωB97M-V": 1.13, "Hartree–Fock": 1.161, "MP2": 1.132, "CCSD(T)": 1.134}, {"member": "Be", "r²SCAN": 1.126, "LDA": 1.114, "PBE0": 1.127, "ωB97M-V": 1.131, "Hartree–Fock": 1.144, "MP2": 1.126, "CCSD(T)": 1.133}, {"member": "B", "r²SCAN": 1.097, "LDA": 1.08, "PBE0": 1.096, "ωB97M-V": 1.095, "Hartree–Fock": 1.119, "MP2": 1.093, "CCSD(T)": 1.098}, {"member": "C", "r²SCAN": 1.083, "LDA": 1.065, "PBE0": 1.082, "ωB97M-V": 1.082, "Hartree–Fock": 1.111, "MP2": 1.082, "CCSD(T)": 1.086}, {"member": "N", "r²SCAN": 1.075, "LDA": 1.058, "PBE0": 1.074, "ωB97M-V": 1.077, "Hartree–Fock": 1.11, "MP2": 1.077, "CCSD(T)": 1.081}, {"member": "O", "r²SCAN": 1.066, "LDA": 1.047, "PBE0": 1.066, "ωB97M-V": 1.067, "Hartree–Fock": 1.096, "MP2": 1.066, "CCSD(T)": 1.07}, {"member": "F", "r²SCAN": 1.099, "LDA": 1.079, "PBE0": 1.098, "ωB97M-V": 1.098, "Hartree–Fock": 1.121, "MP2": 1.096, "CCSD(T)": 1.1}, {"member": "Ne", "r²SCAN": 1.366, "LDA": 1.337, "PBE0": 1.364, "ωB97M-V": 1.367, "Hartree–Fock": 1.395, "MP2": 1.373, "CCSD(T)": 1.374}, {"member": "Na", "r²SCAN": 1.395, "LDA": 1.371, "PBE0": 1.394, "ωB97M-V": 1.392, "Hartree–Fock": 1.432, "MP2": 1.393, "CCSD(T)": 1.396}, {"member": "Mg", "r²SCAN": 1.402, "LDA": 1.388, "PBE0": 1.403, "ωB97M-V": 1.408, "Hartree–Fock": 1.421, "MP2": 1.401, "CCSD(T)": 1.407}, {"member": "Al", "r²SCAN": 1.367, "LDA": 1.35, "PBE0": 1.366, "ωB97M-V": 1.365, "Hartree–Fock": 1.389, "MP2": 1.362, "CCSD(T)": 1.365}, {"member": "Si", "r²SCAN": 1.363, "LDA": 1.346, "PBE0": 1.363, "ωB97M-V": 1.363, "Hartree–Fock": 1.389, "MP2": 1.361, "CCSD(T)": 1.365}, {"member": "P", "r²SCAN": 1.362, "LDA": 1.344, "PBE0": 1.362, "ωB97M-V": 1.363, "Hartree–Fock": 1.395, "MP2": 1.365, "CCSD(T)": 1.369}, {"member": "S", "r²SCAN": 1.357, "LDA": 1.337, "PBE0": 1.356, "ωB97M-V": 1.359, "Hartree–Fock": 1.392, "MP2": 1.358, "CCSD(T)": 1.362}, {"member": "Cl", "r²SCAN": 1.368, "LDA": 1.347, "PBE0": 1.367, "ωB97M-V": 1.37, "Hartree–Fock": 1.403, "MP2": 1.367, "CCSD(T)": 1.372}, {"member": "Ar", "r²SCAN": 1.572, "LDA": 1.538, "PBE0": 1.571, "ωB97M-V": 1.583, "Hartree–Fock": 1.632, "MP2": 1.582, "CCSD(T)": 1.589}, {"member": "K", "r²SCAN": 1.566, "LDA": 1.537, "PBE0": 1.568, "ωB97M-V": 1.575, "Hartree–Fock": 1.637, "MP2": 1.575, "CCSD(T)": 1.583}, {"member": "Ca", "r²SCAN": 1.513, "LDA": 1.489, "PBE0": 1.519, "ωB97M-V": 1.531, "Hartree–Fock": 1.578, "MP2": 1.53, "CCSD(T)": 1.539}, {"member": "Sc", "r²SCAN": 1.449, "LDA": 1.418, "PBE0": 1.449, "ωB97M-V": 1.455, "Hartree–Fock": 1.511, "MP2": 1.448, "CCSD(T)": 1.458}, {"member": "Ti", "r²SCAN": 1.423, "LDA": 1.388, "PBE0": 1.422, "ωB97M-V": 1.428, "Hartree–Fock": 1.494, "MP2": 1.419, "CCSD(T)": 1.43}, {"member": "V", "r²SCAN": 1.408, "LDA": 1.372, "PBE0": 1.409, "ωB97M-V": 1.407, "Hartree–Fock": 1.485, "MP2": 1.399, "CCSD(T)": 1.41}, {"member": "Cr", "r²SCAN": 1.405, "LDA": 1.374, "PBE0": 1.41, "ωB97M-V": 1.409, "Hartree–Fock": 1.474, "MP2": 1.403, "CCSD(T)": 1.412}, {"member": "Mn", "r²SCAN": 1.384, "LDA": 1.349, "PBE0": 1.391, "ωB97M-V": 1.396, "Hartree–Fock": 1.481, "MP2": 1.386, "CCSD(T)": 1.403}, {"member": "Fe", "r²SCAN": 1.348, "LDA": 1.318, "PBE0": 1.358, "ωB97M-V": 1.363, "Hartree–Fock": 1.448, "MP2": 1.347, "CCSD(T)": 1.367}, {"member": "Co", "r²SCAN": 1.333, "LDA": 1.297, "PBE0": 1.343, "ωB97M-V": 1.349, "Hartree–Fock": 1.436, "MP2": 1.327, "CCSD(T)": 1.347}, {"member": "Ni", "r²SCAN": 1.321, "LDA": 1.293, "PBE0": 1.328, "ωB97M-V": 1.332, "Hartree–Fock": 1.417, "MP2": 1.315, "CCSD(T)": 1.33}, {"member": "Cu", "r²SCAN": 1.329, "LDA": 1.311, "PBE0": 1.337, "ωB97M-V": 1.338, "Hartree–Fock": 1.382, "MP2": 1.328, "CCSD(T)": 1.338}, {"member": "Zn", "r²SCAN": 1.398, "LDA": 1.384, "PBE0": 1.405, "ωB97M-V": 1.408, "Hartree–Fock": 1.431, "MP2": 1.398, "CCSD(T)": 1.409}, {"member": "Ga", "r²SCAN": 1.403, "LDA": 1.385, "PBE0": 1.407, "ωB97M-V": 1.408, "Hartree–Fock": 1.438, "MP2": 1.401, "CCSD(T)": 1.409}, {"member": "Ge", "r²SCAN": 1.431, "LDA": 1.412, "PBE0": 1.433, "ωB97M-V": 1.435, "Hartree–Fock": 1.465, "MP2": 1.431, "CCSD(T)": 1.437}, {"member": "As", "r²SCAN": 1.452, "LDA": 1.432, "PBE0": 1.453, "ωB97M-V": 1.456, "Hartree–Fock": 1.489, "MP2": 1.456, "CCSD(T)": 1.46}, {"member": "Se", "r²SCAN": 1.463, "LDA": 1.442, "PBE0": 1.463, "ωB97M-V": 1.467, "Hartree–Fock": 1.5, "MP2": 1.464, "CCSD(T)": 1.47}, {"member": "Br", "r²SCAN": 1.483, "LDA": 1.461, "PBE0": 1.482, "ωB97M-V": 1.486, "Hartree–Fock": 1.517, "MP2": 1.481, "CCSD(T)": 1.488}, {"member": "Kr", "r²SCAN": 1.668, "LDA": 1.636, "PBE0": 1.666, "ωB97M-V": 1.677, "Hartree–Fock": 1.723, "MP2": 1.676, "CCSD(T)": 1.684}, {"member": "Rb", "r²SCAN": 1.663, "LDA": 1.636, "PBE0": 1.663, "ωB97M-V": 1.669, "Hartree–Fock": 1.727, "MP2": 1.67, "CCSD(T)": 1.679}, {"member": "Sr", "r²SCAN": 1.622, "LDA": 1.601, "PBE0": 1.625, "ωB97M-V": 1.637, "Hartree–Fock": 1.675, "MP2": 1.635, "CCSD(T)": 1.643}, {"member": "Y", "r²SCAN": 1.563, "LDA": 1.533, "PBE0": 1.559, "ωB97M-V": 1.564, "Hartree–Fock": 1.608, "MP2": 1.559, "CCSD(T)": 1.568}, {"member": "Zr", "r²SCAN": 1.533, "LDA": 1.499, "PBE0": 1.527, "ωB97M-V": 1.532, "Hartree–Fock": 1.582, "MP2": 1.527, "CCSD(T)": 1.537}, {"member": "Nb", "r²SCAN": 1.514, "LDA": 1.479, "PBE0": 1.511, "ωB97M-V": 1.509, "Hartree–Fock": 1.573, "MP2": 1.504, "CCSD(T)": 1.51}, {"member": "Mo", "r²SCAN": 1.516, "LDA": 1.482, "PBE0": 1.516, "ωB97M-V": 1.515, "Hartree–Fock": 1.578, "MP2": 1.509, "CCSD(T)": 1.519}, {"member": "Tc", "r²SCAN": 1.486, "LDA": 1.454, "PBE0": 1.486, "ωB97M-V": 1.494, "Hartree–Fock": 1.558, "MP2": 1.485, "CCSD(T)": 1.5}, {"member": "Ru", "r²SCAN": 1.463, "LDA": 1.429, "PBE0": 1.466, "ωB97M-V": 1.468, "Hartree–Fock": 1.531, "MP2": 1.452, "CCSD(T)": 1.469}, {"member": "Rh", "r²SCAN": 1.446, "LDA": 1.414, "PBE0": 1.45, "ωB97M-V": 1.454, "Hartree–Fock": 1.52, "MP2": 1.435, "CCSD(T)": 1.452}, {"member": "Pd", "r²SCAN": 1.465, "LDA": 1.443, "PBE0": 1.473, "ωB97M-V": 1.483, "Hartree–Fock": 1.52, "MP2": 1.466, "CCSD(T)": 1.475}, {"member": "Ag", "r²SCAN": 1.495, "LDA": 1.47, "PBE0": 1.499, "ωB97M-V": 1.502, "Hartree–Fock": 1.547, "MP2": 1.489, "CCSD(T)": 1.501}, {"member": "Cd", "r²SCAN": 1.557, "LDA": 1.538, "PBE0": 1.56, "ωB97M-V": 1.563, "Hartree–Fock": 1.589, "MP2": 1.558, "CCSD(T)": 1.567}, {"member": "Sn", "r²SCAN": 1.579, "LDA": 1.557, "PBE0": 1.579, "ωB97M-V": 1.581, "Hartree–Fock": 1.614, "MP2": 1.578, "CCSD(T)": 1.584}, {"member": "Sb", "r²SCAN": 1.599, "LDA": 1.576, "PBE0": 1.598, "ωB97M-V": 1.601, "Hartree–Fock": 1.635, "MP2": 1.602, "CCSD(T)": 1.606}, {"member": "Te", "r²SCAN": 1.61, "LDA": 1.586, "PBE0": 1.608, "ωB97M-V": 1.612, "Hartree–Fock": 1.645, "MP2": 1.609, "CCSD(T)": 1.615}, {"member": "I", "r²SCAN": 1.623, "LDA": 1.6, "PBE0": 1.621, "ωB97M-V": 1.625, "Hartree–Fock": 1.658, "MP2": 1.621, "CCSD(T)": 1.628}, {"member": "Xe", "r²SCAN": 1.768, "LDA": 1.736, "PBE0": 1.765, "ωB97M-V": 1.774, "Hartree–Fock": 1.819, "MP2": 1.773, "CCSD(T)": 1.781}, {"member": "Cs", "r²SCAN": 1.743, "LDA": 1.715, "PBE0": 1.741, "ωB97M-V": 1.746, "Hartree–Fock": 1.805, "MP2": 1.75, "CCSD(T)": 1.757}, {"member": "Ba", "r²SCAN": 1.695, "LDA": 1.673, "PBE0": 1.697, "ωB97M-V": 1.709, "Hartree–Fock": 1.752, "MP2": 1.711, "CCSD(T)": 1.718}, {"member": "La", "r²SCAN": 1.64, "LDA": 1.607, "PBE0": 1.639, "ωB97M-V": 1.641, "Hartree–Fock": 1.701, "MP2": 1.643, "CCSD(T)": 1.653}, {"member": "Lu", "r²SCAN": 1.537, "LDA": 1.512, "PBE0": 1.542, "ωB97M-V": 1.546, "Hartree–Fock": 1.593, "MP2": 1.528, "CCSD(T)": 1.546}, {"member": "Hf", "r²SCAN": 1.528, "LDA": 1.503, "PBE0": 1.532, "ωB97M-V": 1.537, "Hartree–Fock": 1.583, "MP2": 1.522, "CCSD(T)": 1.537}, {"member": "Ta", "r²SCAN": 1.514, "LDA": 1.489, "PBE0": 1.518, "ωB97M-V": 1.525, "Hartree–Fock": 1.573, "MP2": 1.509, "CCSD(T)": 1.524}, {"member": "W", "r²SCAN": 1.525, "LDA": 1.49, "PBE0": 1.524, "ωB97M-V": 1.522, "Hartree–Fock": 1.586, "MP2": 1.512, "CCSD(T)": 1.523}, {"member": "Re", "r²SCAN": 1.518, "LDA": 1.49, "PBE0": 1.52, "ωB97M-V": 1.528, "Hartree–Fock": 1.583, "MP2": 1.516, "CCSD(T)": 1.53}, {"member": "Os", "r²SCAN": 1.489, "LDA": 1.462, "PBE0": 1.494, "ωB97M-V": 1.502, "Hartree–Fock": 1.553, "MP2": 1.484, "CCSD(T)": 1.501}, {"member": "Ir", "r²SCAN": 1.472, "LDA": 1.444, "PBE0": 1.475, "ωB97M-V": 1.483, "Hartree–Fock": 1.537, "MP2": 1.467, "CCSD(T)": 1.482}, {"member": "Pt", "r²SCAN": 1.482, "LDA": 1.458, "PBE0": 1.487, "ωB97M-V": 1.493, "Hartree–Fock": 1.539, "MP2": 1.476, "CCSD(T)": 1.49}, {"member": "Au", "r²SCAN": 1.517, "LDA": 1.496, "PBE0": 1.522, "ωB97M-V": 1.527, "Hartree–Fock": 1.567, "MP2": 1.514, "CCSD(T)": 1.526}, {"member": "Hg", "r²SCAN": 1.603, "LDA": 1.583, "PBE0": 1.605, "ωB97M-V": 1.608, "Hartree–Fock": 1.634, "MP2": 1.606, "CCSD(T)": 1.614}, {"member": "Tl", "r²SCAN": 1.605, "LDA": 1.582, "PBE0": 1.605, "ωB97M-V": 1.607, "Hartree–Fock": 1.642, "MP2": 1.603, "CCSD(T)": 1.611}, {"member": "Pb", "r²SCAN": 1.634, "LDA": 1.61, "PBE0": 1.634, "ωB97M-V": 1.636, "Hartree–Fock": 1.671, "MP2": 1.633, "CCSD(T)": 1.639}, {"member": "Bi", "r²SCAN": 1.659, "LDA": 1.635, "PBE0": 1.658, "ωB97M-V": 1.66, "Hartree–Fock": 1.698, "MP2": 1.66, "CCSD(T)": 1.665}], "agreement": {"margin": 0.005, "all methods but Hartree–Fock": {"on_each_member's_sign": {"agree": 69, "disagree": 0}, "on_each_pair's_order": {"agree": 2229, "disagree": 16, "too_close_to_tell": 101}}, "all methods": {"on_each_member's_sign": {"agree": 69, "disagree": 0}, "on_each_pair's_order": {"agree": 2179, "disagree": 69, "too_close_to_tell": 98}}, "LDA against r²SCAN": {"on_each_member's_sign": {"agree": 69, "disagree": 0}, "on_each_pair's_order": {"agree": 2257, "disagree": 4, "too_close_to_tell": 85}, "mean_difference": -0.0247, "mean_absolute_difference_as_percent_of_the_mean_size": 1.7, "mean_absolute_difference_in_changes_between_members_as_percent_of_their_mean_size": 3.8}, "PBE0 against r²SCAN": {"on_each_member's_sign": {"agree": 69, "disagree": 0}, "on_each_pair's_order": {"agree": 2272, "disagree": 0, "too_close_to_tell": 74}, "mean_difference": 0.00129, "mean_absolute_difference_as_percent_of_the_mean_size": 0.2, "mean_absolute_difference_in_changes_between_members_as_percent_of_their_mean_size": 1.9}, "ωB97M-V against r²SCAN": {"on_each_member's_sign": {"agree": 69, "disagree": 0}, "on_each_pair's_order": {"agree": 2262, "disagree": 2, "too_close_to_tell": 82}, "mean_difference": 0.0051, "mean_absolute_difference_as_percent_of_the_mean_size": 0.4, "mean_absolute_difference_in_changes_between_members_as_percent_of_their_mean_size": 3.1}, "MP2 against r²SCAN": {"on_each_member's_sign": {"agree": 69, "disagree": 0}, "on_each_pair's_order": {"agree": 2263, "disagree": 2, "too_close_to_tell": 81}, "mean_difference": -0.000638, "mean_absolute_difference_as_percent_of_the_mean_size": 0.3, "mean_absolute_difference_in_changes_between_members_as_percent_of_their_mean_size": 3.2}, "CCSD(T) against r²SCAN": {"on_each_member's_sign": {"agree": 69, "disagree": 0}, "on_each_pair's_order": {"agree": 2262, "disagree": 3, "too_close_to_tell": 81}, "mean_difference": 0.0081, "mean_absolute_difference_as_percent_of_the_mean_size": 0.6, "mean_absolute_difference_in_changes_between_members_as_percent_of_their_mean_size": 3.3}, "Hartree–Fock against r²SCAN": {"on_each_member's_sign": {"agree": 69, "disagree": 0}, "on_each_pair's_order": {"agree": 2216, "disagree": 43, "too_close_to_tell": 87}, "mean_difference": 0.049, "mean_absolute_difference_as_percent_of_the_mean_size": 3.4, "mean_absolute_difference_in_changes_between_members_as_percent_of_their_mean_size": 11.5}}}, {"quantity": "the closest approach at 100 eV, in Å", "methods_and_checks": [{"for": ["H", "He", "Li", "Be", "B", "C", "N", "O", "F", "Ne", "Na", "Mg", "Al", "Si", "P", "S", "Cl", "Ar", "K", "Ca", "Sc", "Ti", "V", "Cr", "Mn", "Fe", "Co", "Ni", "Cu", "Zn", "Ga", "Ge", "As", "Se", "Br", "Kr", "Rb", "Sr", "Y", "Zr", "Nb", "Mo", "Ru", "Rh", "Pd", "Ag", "Cd", "Sn", "Sb", "Te", "I", "Xe", "Cs", "Ba", "La", "Lu", "Hf", "Ta", "W", "Re", "Os", "Ir", "Pt", "Au", "Hg", "Tl", "Pb", "Bi"], "about": "All-electron calculations in PySCF, spin-unrestricted, with scalar relativity (spin-free X2C), Gaussian nuclei, density fitting and no spin–orbit coupling. The basis is Dyall's uncontracted all-electron triple-zeta one, to which we added even-tempered diffuse functions, and d and f functions in its gaps. It has no counterpoise correction. Of the functionals, r²SCAN is the main one, and only ωB97M-V has a term for dispersion. At each distance r²SCAN searched the spins and the numbers of filled σ, π, δ and φ orbitals, in the like double-zeta basis, with real orbitals and the symmetry C2v. It moved one electron at a time, tried the neighbouring distances' configurations and orbitals, and tried opposite spins on the two atoms. The other methods ranked up to twelve of its configurations within 2 eV of its lowest, in that basis. Its own lowest few and each of theirs were then run in the triple-zeta basis, where each method gives its lowest. They all start from r²SCAN's orbitals, so they can miss a state that it puts higher or lacks, as where Hartree–Fock would part the two spins further, or slide into another of the same symmetry. No solution's stability was tested, so one may be a saddle point, and too high. For each free atom, up to eight within 2 eV were run in every method. A d-block atom was also run from every high-spin filling of its s and d orbitals, and of their hybrids. Under about 100 eV, Hartree–Fock then made a like search of its own for the pair, and gives the lower of its two results. MP2 and CCSD(T) weren't run on that search's states. The turning point of a head-on collision with that energy in the centre-of-mass frame, by interpolating each method's energies. MP2 and CCSD(T) freeze the inner shells of heavy pairs. Hartree–Fock has no correlation, so it's also tallied apart. Pairs of noble gases missed our check against 26 curves of 14 pairs, which were fitted to the scattering of fast beams between 1954 and 1974, and mostly come from one review (Leonas, Sov. Phys. Usp. 15, 266 (1973)). At the middles of those curves, from 0.4 to 78 eV, r²SCAN's closest approach is off by a mean 5.4% (the mark was 5%, the signed mean is +3.7% and the worst 13%), CCSD(T)'s by 5.4% and the ZBL formula's by 9.7%. In its changes between pairs, of a mean 0.61 Å, r²SCAN is off by 21% (the mark was a third), with the right sign in 219 of the 222 over 0.1 Å. Other pairs are unchecked."}, {"for": ["Tc"], "about": "All-electron calculations in PySCF, spin-unrestricted, with scalar relativity (spin-free X2C), Gaussian nuclei, density fitting and no spin–orbit coupling. The basis is Dyall's uncontracted all-electron triple-zeta one, to which we added even-tempered diffuse functions, and d and f functions in its gaps. It has no counterpoise correction. Of the functionals, r²SCAN is the main one, and only ωB97M-V has a term for dispersion. At each distance r²SCAN searched the spins and the numbers of filled σ, π, δ and φ orbitals, in the like double-zeta basis, with real orbitals and the symmetry C2v. It moved one electron at a time, tried the neighbouring distances' configurations and orbitals, and tried opposite spins on the two atoms. The other methods ranked up to twelve of its configurations within 2 eV of its lowest, in that basis. Its own lowest few and each of theirs were then run in the triple-zeta basis, where each method gives its lowest. They all start from r²SCAN's orbitals, so they can miss a state that it puts higher or lacks, as where Hartree–Fock would part the two spins further, or slide into another of the same symmetry. No solution's stability was tested, so one may be a saddle point, and too high. For each free atom, up to eight within 2 eV were run in every method. A d-block atom was also run from every high-spin filling of its s and d orbitals, and of their hybrids. Under about 100 eV, Hartree–Fock then made a like search of its own for the pair, and gives the lower of its two results. MP2 and CCSD(T) weren't run on that search's states. Since r²SCAN doesn't keep Tc's d⁵s², every method, with MP2 and CCSD(T), was also run under about 15 eV from the free atoms' Hartree–Fock orbitals, with Tc in that state and any spins opposed, and gives its lowest result. The turning point of a head-on collision with that energy in the centre-of-mass frame, by interpolating each method's energies. MP2 and CCSD(T) freeze the inner shells of heavy pairs. Hartree–Fock has no correlation, so it's also tallied apart. Pairs of noble gases missed our check against 26 curves of 14 pairs, which were fitted to the scattering of fast beams between 1954 and 1974, and mostly come from one review (Leonas, Sov. Phys. Usp. 15, 266 (1973)). At the middles of those curves, from 0.4 to 78 eV, r²SCAN's closest approach is off by a mean 5.4% (the mark was 5%, the signed mean is +3.7% and the worst 13%), CCSD(T)'s by 5.4% and the ZBL formula's by 9.7%. In its changes between pairs, of a mean 0.61 Å, r²SCAN is off by 21% (the mark was a third), with the right sign in 219 of the 222 over 0.1 Å. Other pairs are unchecked."}], "members": [{"member": "H", "r²SCAN": 0.415, "LDA": 0.414, "PBE0": 0.415, "ωB97M-V": 0.415, "Hartree–Fock": 0.418, "MP2": 0.415, "CCSD(T)": 0.415}, {"member": "He", "r²SCAN": 0.531, "LDA": 0.529, "PBE0": 0.531, "ωB97M-V": 0.531, "Hartree–Fock": 0.533, "MP2": 0.531, "CCSD(T)": 0.531}, {"member": "Li", "r²SCAN": 0.595, "LDA": 0.591, "PBE0": 0.594, "ωB97M-V": 0.594, "Hartree–Fock": 0.599, "MP2": 0.594, "CCSD(T)": 0.594}, {"member": "Be", "r²SCAN": 0.658, "LDA": 0.654, "PBE0": 0.658, "ωB97M-V": 0.659, "Hartree–Fock": 0.662, "MP2": 0.658, "CCSD(T)": 0.659}, {"member": "B", "r²SCAN": 0.704, "LDA": 0.699, "PBE0": 0.704, "ωB97M-V": 0.705, "Hartree–Fock": 0.709, "MP2": 0.704, "CCSD(T)": 0.705}, {"member": "C", "r²SCAN": 0.727, "LDA": 0.722, "PBE0": 0.727, "ωB97M-V": 0.728, "Hartree–Fock": 0.732, "MP2": 0.727, "CCSD(T)": 0.728}, {"member": "N", "r²SCAN": 0.736, "LDA": 0.731, "PBE0": 0.735, "ωB97M-V": 0.736, "Hartree–Fock": 0.741, "MP2": 0.736, "CCSD(T)": 0.736}, {"member": "O", "r²SCAN": 0.739, "LDA": 0.735, "PBE0": 0.738, "ωB97M-V": 0.739, "Hartree–Fock": 0.743, "MP2": 0.739, "CCSD(T)": 0.739}, {"member": "F", "r²SCAN": 0.749, "LDA": 0.745, "PBE0": 0.749, "ωB97M-V": 0.749, "Hartree–Fock": 0.752, "MP2": 0.749, "CCSD(T)": 0.749}, {"member": "Ne", "r²SCAN": 0.783, "LDA": 0.779, "PBE0": 0.783, "ωB97M-V": 0.784, "Hartree–Fock": 0.785, "MP2": 0.784, "CCSD(T)": 0.783}, {"member": "Na", "r²SCAN": 0.811, "LDA": 0.806, "PBE0": 0.811, "ωB97M-V": 0.811, "Hartree–Fock": 0.816, "MP2": 0.811, "CCSD(T)": 0.811}, {"member": "Mg", "r²SCAN": 0.846, "LDA": 0.841, "PBE0": 0.846, "ωB97M-V": 0.847, "Hartree–Fock": 0.851, "MP2": 0.846, "CCSD(T)": 0.847}, {"member": "Al", "r²SCAN": 0.876, "LDA": 0.87, "PBE0": 0.876, "ωB97M-V": 0.876, "Hartree–Fock": 0.882, "MP2": 0.875, "CCSD(T)": 0.876}, {"member": "Si", "r²SCAN": 0.904, "LDA": 0.898, "PBE0": 0.904, "ωB97M-V": 0.904, "Hartree–Fock": 0.911, "MP2": 0.904, "CCSD(T)": 0.905}, {"member": "P", "r²SCAN": 0.925, "LDA": 0.919, "PBE0": 0.924, "ωB97M-V": 0.925, "Hartree–Fock": 0.933, "MP2": 0.925, "CCSD(T)": 0.926}, {"member": "S", "r²SCAN": 0.936, "LDA": 0.93, "PBE0": 0.936, "ωB97M-V": 0.937, "Hartree–Fock": 0.945, "MP2": 0.936, "CCSD(T)": 0.937}, {"member": "Cl", "r²SCAN": 0.946, "LDA": 0.939, "PBE0": 0.945, "ωB97M-V": 0.946, "Hartree–Fock": 0.954, "MP2": 0.945, "CCSD(T)": 0.946}, {"member": "Ar", "r²SCAN": 0.966, "LDA": 0.959, "PBE0": 0.966, "ωB97M-V": 0.967, "Hartree–Fock": 0.975, "MP2": 0.966, "CCSD(T)": 0.967}, {"member": "K", "r²SCAN": 0.967, "LDA": 0.96, "PBE0": 0.967, "ωB97M-V": 0.969, "Hartree–Fock": 0.979, "MP2": 0.968, "CCSD(T)": 0.97}, {"member": "Ca", "r²SCAN": 0.959, "LDA": 0.952, "PBE0": 0.96, "ωB97M-V": 0.963, "Hartree–Fock": 0.973, "MP2": 0.962, "CCSD(T)": 0.964}, {"member": "Sc", "r²SCAN": 0.944, "LDA": 0.937, "PBE0": 0.945, "ωB97M-V": 0.947, "Hartree–Fock": 0.957, "MP2": 0.945, "CCSD(T)": 0.948}, {"member": "Ti", "r²SCAN": 0.931, "LDA": 0.924, "PBE0": 0.931, "ωB97M-V": 0.933, "Hartree–Fock": 0.943, "MP2": 0.93, "CCSD(T)": 0.934}, {"member": "V", "r²SCAN": 0.921, "LDA": 0.913, "PBE0": 0.921, "ωB97M-V": 0.922, "Hartree–Fock": 0.934, "MP2": 0.916, "CCSD(T)": 0.922}, {"member": "Cr", "r²SCAN": 0.913, "LDA": 0.905, "PBE0": 0.913, "ωB97M-V": 0.914, "Hartree–Fock": 0.928, "MP2": 0.908, "CCSD(T)": 0.914}, {"member": "Mn", "r²SCAN": 0.902, "LDA": 0.893, "PBE0": 0.903, "ωB97M-V": 0.904, "Hartree–Fock": 0.922, "MP2": 0.898, "CCSD(T)": 0.905}, {"member": "Fe", "r²SCAN": 0.89, "LDA": 0.882, "PBE0": 0.891, "ωB97M-V": 0.892, "Hartree–Fock": 0.908, "MP2": 0.885, "CCSD(T)": 0.892}, {"member": "Co", "r²SCAN": 0.884, "LDA": 0.876, "PBE0": 0.884, "ωB97M-V": 0.885, "Hartree–Fock": 0.897, "MP2": 0.88, "CCSD(T)": 0.884}, {"member": "Ni", "r²SCAN": 0.883, "LDA": 0.878, "PBE0": 0.884, "ωB97M-V": 0.885, "Hartree–Fock": 0.893, "MP2": 0.882, "CCSD(T)": 0.884}, {"member": "Cu", "r²SCAN": 0.893, "LDA": 0.889, "PBE0": 0.894, "ωB97M-V": 0.895, "Hartree–Fock": 0.898, "MP2": 0.893, "CCSD(T)": 0.893}, {"member": "Zn", "r²SCAN": 0.919, "LDA": 0.915, "PBE0": 0.92, "ωB97M-V": 0.921, "Hartree–Fock": 0.924, "MP2": 0.919, "CCSD(T)": 0.92}, {"member": "Ga", "r²SCAN": 0.941, "LDA": 0.936, "PBE0": 0.942, "ωB97M-V": 0.942, "Hartree–Fock": 0.948, "MP2": 0.94, "CCSD(T)": 0.942}, {"member": "Ge", "r²SCAN": 0.967, "LDA": 0.961, "PBE0": 0.968, "ωB97M-V": 0.968, "Hartree–Fock": 0.975, "MP2": 0.967, "CCSD(T)": 0.968}, {"member": "As", "r²SCAN": 0.99, "LDA": 0.984, "PBE0": 0.991, "ωB97M-V": 0.992, "Hartree–Fock": 1.0, "MP2": 0.991, "CCSD(T)": 0.993}, {"member": "Se", "r²SCAN": 1.009, "LDA": 1.003, "PBE0": 1.009, "ωB97M-V": 1.011, "Hartree–Fock": 1.019, "MP2": 1.01, "CCSD(T)": 1.011}, {"member": "Br", "r²SCAN": 1.026, "LDA": 1.02, "PBE0": 1.026, "ωB97M-V": 1.028, "Hartree–Fock": 1.036, "MP2": 1.026, "CCSD(T)": 1.028}, {"member": "Kr", "r²SCAN": 1.055, "LDA": 1.048, "PBE0": 1.054, "ωB97M-V": 1.056, "Hartree–Fock": 1.064, "MP2": 1.056, "CCSD(T)": 1.057}, {"member": "Rb", "r²SCAN": 1.063, "LDA": 1.056, "PBE0": 1.063, "ωB97M-V": 1.065, "Hartree–Fock": 1.074, "MP2": 1.065, "CCSD(T)": 1.066}, {"member": "Sr", "r²SCAN": 1.062, "LDA": 1.056, "PBE0": 1.063, "ωB97M-V": 1.066, "Hartree–Fock": 1.075, "MP2": 1.067, "CCSD(T)": 1.069}, {"member": "Y", "r²SCAN": 1.055, "LDA": 1.048, "PBE0": 1.055, "ωB97M-V": 1.057, "Hartree–Fock": 1.066, "MP2": 1.057, "CCSD(T)": 1.059}, {"member": "Zr", "r²SCAN": 1.047, "LDA": 1.038, "PBE0": 1.046, "ωB97M-V": 1.048, "Hartree–Fock": 1.057, "MP2": 1.046, "CCSD(T)": 1.05}, {"member": "Nb", "r²SCAN": 1.038, "LDA": 1.029, "PBE0": 1.038, "ωB97M-V": 1.039, "Hartree–Fock": 1.051, "MP2": 1.035, "CCSD(T)": 1.039}, {"member": "Mo", "r²SCAN": 1.032, "LDA": 1.023, "PBE0": 1.031, "ωB97M-V": 1.031, "Hartree–Fock": 1.046, "MP2": 1.03, "CCSD(T)": 1.033}, {"member": "Tc", "r²SCAN": 1.019, "LDA": 1.012, "PBE0": 1.019, "ωB97M-V": 1.02, "Hartree–Fock": 1.033, "MP2": 1.019, "CCSD(T)": 1.022}, {"member": "Ru", "r²SCAN": 1.011, "LDA": 1.004, "PBE0": 1.011, "ωB97M-V": 1.012, "Hartree–Fock": 1.021, "MP2": 1.01, "CCSD(T)": 1.013}, {"member": "Rh", "r²SCAN": 1.008, "LDA": 1.002, "PBE0": 1.008, "ωB97M-V": 1.008, "Hartree–Fock": 1.016, "MP2": 1.007, "CCSD(T)": 1.009}, {"member": "Pd", "r²SCAN": 1.011, "LDA": 1.006, "PBE0": 1.011, "ωB97M-V": 1.013, "Hartree–Fock": 1.016, "MP2": 1.011, "CCSD(T)": 1.012}, {"member": "Ag", "r²SCAN": 1.02, "LDA": 1.015, "PBE0": 1.021, "ωB97M-V": 1.022, "Hartree–Fock": 1.028, "MP2": 1.019, "CCSD(T)": 1.021}, {"member": "Cd", "r²SCAN": 1.041, "LDA": 1.035, "PBE0": 1.041, "ωB97M-V": 1.042, "Hartree–Fock": 1.048, "MP2": 1.041, "CCSD(T)": 1.043}, {"member": "Sn", "r²SCAN": 1.077, "LDA": 1.069, "PBE0": 1.076, "ωB97M-V": 1.077, "Hartree–Fock": 1.085, "MP2": 1.076, "CCSD(T)": 1.078}, {"member": "Sb", "r²SCAN": 1.096, "LDA": 1.089, "PBE0": 1.096, "ωB97M-V": 1.097, "Hartree–Fock": 1.106, "MP2": 1.097, "CCSD(T)": 1.098}, {"member": "Te", "r²SCAN": 1.113, "LDA": 1.106, "PBE0": 1.113, "ωB97M-V": 1.114, "Hartree–Fock": 1.123, "MP2": 1.113, "CCSD(T)": 1.115}, {"member": "I", "r²SCAN": 1.129, "LDA": 1.121, "PBE0": 1.128, "ωB97M-V": 1.13, "Hartree–Fock": 1.139, "MP2": 1.129, "CCSD(T)": 1.131}, {"member": "Xe", "r²SCAN": 1.155, "LDA": 1.147, "PBE0": 1.154, "ωB97M-V": 1.156, "Hartree–Fock": 1.165, "MP2": 1.156, "CCSD(T)": 1.157}, {"member": "Cs", "r²SCAN": 1.157, "LDA": 1.149, "PBE0": 1.157, "ωB97M-V": 1.16, "Hartree–Fock": 1.171, "MP2": 1.161, "CCSD(T)": 1.162}, {"member": "Ba", "r²SCAN": 1.15, "LDA": 1.143, "PBE0": 1.151, "ωB97M-V": 1.154, "Hartree–Fock": 1.167, "MP2": 1.156, "CCSD(T)": 1.158}, {"member": "La", "r²SCAN": 1.132, "LDA": 1.124, "PBE0": 1.133, "ωB97M-V": 1.135, "Hartree–Fock": 1.152, "MP2": 1.139, "CCSD(T)": 1.142}, {"member": "Lu", "r²SCAN": 1.053, "LDA": 1.047, "PBE0": 1.055, "ωB97M-V": 1.057, "Hartree–Fock": 1.066, "MP2": 1.051, "CCSD(T)": 1.056}, {"member": "Hf", "r²SCAN": 1.058, "LDA": 1.051, "PBE0": 1.059, "ωB97M-V": 1.061, "Hartree–Fock": 1.071, "MP2": 1.055, "CCSD(T)": 1.06}, {"member": "Ta", "r²SCAN": 1.059, "LDA": 1.052, "PBE0": 1.06, "ωB97M-V": 1.063, "Hartree–Fock": 1.073, "MP2": 1.056, "CCSD(T)": 1.061}, {"member": "W", "r²SCAN": 1.061, "LDA": 1.053, "PBE0": 1.062, "ωB97M-V": 1.063, "Hartree–Fock": 1.077, "MP2": 1.057, "CCSD(T)": 1.061}, {"member": "Re", "r²SCAN": 1.059, "LDA": 1.052, "PBE0": 1.06, "ωB97M-V": 1.062, "Hartree–Fock": 1.074, "MP2": 1.057, "CCSD(T)": 1.061}, {"member": "Os", "r²SCAN": 1.055, "LDA": 1.048, "PBE0": 1.055, "ωB97M-V": 1.057, "Hartree–Fock": 1.066, "MP2": 1.052, "CCSD(T)": 1.056}, {"member": "Ir", "r²SCAN": 1.053, "LDA": 1.047, "PBE0": 1.054, "ωB97M-V": 1.055, "Hartree–Fock": 1.063, "MP2": 1.053, "CCSD(T)": 1.056}, {"member": "Pt", "r²SCAN": 1.058, "LDA": 1.052, "PBE0": 1.058, "ωB97M-V": 1.059, "Hartree–Fock": 1.066, "MP2": 1.056, "CCSD(T)": 1.059}, {"member": "Au", "r²SCAN": 1.069, "LDA": 1.063, "PBE0": 1.069, "ωB97M-V": 1.07, "Hartree–Fock": 1.077, "MP2": 1.067, "CCSD(T)": 1.07}, {"member": "Hg", "r²SCAN": 1.091, "LDA": 1.085, "PBE0": 1.091, "ωB97M-V": 1.092, "Hartree–Fock": 1.098, "MP2": 1.091, "CCSD(T)": 1.093}, {"member": "Tl", "r²SCAN": 1.106, "LDA": 1.099, "PBE0": 1.105, "ωB97M-V": 1.106, "Hartree–Fock": 1.113, "MP2": 1.105, "CCSD(T)": 1.107}, {"member": "Pb", "r²SCAN": 1.125, "LDA": 1.117, "PBE0": 1.124, "ωB97M-V": 1.125, "Hartree–Fock": 1.133, "MP2": 1.124, "CCSD(T)": 1.126}, {"member": "Bi", "r²SCAN": 1.144, "LDA": 1.136, "PBE0": 1.143, "ωB97M-V": 1.144, "Hartree–Fock": 1.153, "MP2": 1.144, "CCSD(T)": 1.146}], "agreement": {"margin": 0.005, "all methods but Hartree–Fock": {"on_each_member's_sign": {"agree": 69, "disagree": 0}, "on_each_pair's_order": {"agree": 2245, "disagree": 0, "too_close_to_tell": 101}}, "all methods": {"on_each_member's_sign": {"agree": 69, "disagree": 0}, "on_each_pair's_order": {"agree": 2233, "disagree": 2, "too_close_to_tell": 111}}, "LDA against r²SCAN": {"on_each_member's_sign": {"agree": 69, "disagree": 0}, "on_each_pair's_order": {"agree": 2258, "disagree": 0, "too_close_to_tell": 88}, "mean_difference": -0.00633, "mean_absolute_difference_as_percent_of_the_mean_size": 0.7, "mean_absolute_difference_in_changes_between_members_as_percent_of_their_mean_size": 1.1}, "PBE0 against r²SCAN": {"on_each_member's_sign": {"agree": 69, "disagree": 0}, "on_each_pair's_order": {"agree": 2266, "disagree": 0, "too_close_to_tell": 80}, "mean_difference": 0.000101, "mean_absolute_difference_as_percent_of_the_mean_size": 0.1, "mean_absolute_difference_in_changes_between_members_as_percent_of_their_mean_size": 0.5}, "ωB97M-V against r²SCAN": {"on_each_member's_sign": {"agree": 69, "disagree": 0}, "on_each_pair's_order": {"agree": 2265, "disagree": 0, "too_close_to_tell": 81}, "mean_difference": 0.00133, "mean_absolute_difference_as_percent_of_the_mean_size": 0.1, "mean_absolute_difference_in_changes_between_members_as_percent_of_their_mean_size": 0.8}, "MP2 against r²SCAN": {"on_each_member's_sign": {"agree": 69, "disagree": 0}, "on_each_pair's_order": {"agree": 2249, "disagree": 0, "too_close_to_tell": 97}, "mean_difference": -0.000362, "mean_absolute_difference_as_percent_of_the_mean_size": 0.1, "mean_absolute_difference_in_changes_between_members_as_percent_of_their_mean_size": 1.4}, "CCSD(T) against r²SCAN": {"on_each_member's_sign": {"agree": 69, "disagree": 0}, "on_each_pair's_order": {"agree": 2256, "disagree": 0, "too_close_to_tell": 90}, "mean_difference": 0.0018, "mean_absolute_difference_as_percent_of_the_mean_size": 0.2, "mean_absolute_difference_in_changes_between_members_as_percent_of_their_mean_size": 1.1}, "Hartree–Fock against r²SCAN": {"on_each_member's_sign": {"agree": 69, "disagree": 0}, "on_each_pair's_order": {"agree": 2253, "disagree": 0, "too_close_to_tell": 93}, "mean_difference": 0.00957, "mean_absolute_difference_as_percent_of_the_mean_size": 1.0, "mean_absolute_difference_in_changes_between_members_as_percent_of_their_mean_size": 2.9}}}, {"quantity": "the closest approach at 100 eV less the ZBL formula's, in % of that", "methods_and_checks": [{"for": ["H", "He", "Li", "Be", "B", "C", "N", "O", "F", "Ne", "Na", "Mg", "Al", "Si", "P", "S", "Cl", "Ar", "K", "Ca", "Sc", "Ti", "V", "Cr", "Mn", "Fe", "Co", "Ni", "Cu", "Zn", "Ga", "Ge", "As", "Se", "Br", "Kr", "Rb", "Sr", "Y", "Zr", "Nb", "Mo", "Ru", "Rh", "Pd", "Ag", "Cd", "Sn", "Sb", "Te", "I", "Xe", "Cs", "Ba", "La", "Lu", "Hf", "Ta", "W", "Re", "Os", "Ir", "Pt", "Au", "Hg", "Tl", "Pb", "Bi"], "about": "All-electron calculations in PySCF, spin-unrestricted, with scalar relativity (spin-free X2C), Gaussian nuclei, density fitting and no spin–orbit coupling. The basis is Dyall's uncontracted all-electron triple-zeta one, to which we added even-tempered diffuse functions, and d and f functions in its gaps. It has no counterpoise correction. Of the functionals, r²SCAN is the main one, and only ωB97M-V has a term for dispersion. At each distance r²SCAN searched the spins and the numbers of filled σ, π, δ and φ orbitals, in the like double-zeta basis, with real orbitals and the symmetry C2v. It moved one electron at a time, tried the neighbouring distances' configurations and orbitals, and tried opposite spins on the two atoms. The other methods ranked up to twelve of its configurations within 2 eV of its lowest, in that basis. Its own lowest few and each of theirs were then run in the triple-zeta basis, where each method gives its lowest. They all start from r²SCAN's orbitals, so they can miss a state that it puts higher or lacks, as where Hartree–Fock would part the two spins further, or slide into another of the same symmetry. No solution's stability was tested, so one may be a saddle point, and too high. For each free atom, up to eight within 2 eV were run in every method. A d-block atom was also run from every high-spin filling of its s and d orbitals, and of their hybrids. Under about 100 eV, Hartree–Fock then made a like search of its own for the pair, and gives the lower of its two results. MP2 and CCSD(T) weren't run on that search's states. The turning point of a head-on collision with that energy in the centre-of-mass frame, by interpolating each method's energies. MP2 and CCSD(T) freeze the inner shells of heavy pairs. Hartree–Fock has no correlation, so it's also tallied apart. Pairs of noble gases missed our check against 26 curves of 14 pairs, which were fitted to the scattering of fast beams between 1954 and 1974, and mostly come from one review (Leonas, Sov. Phys. Usp. 15, 266 (1973)). At the middles of those curves, from 0.4 to 78 eV, r²SCAN's closest approach is off by a mean 5.4% (the mark was 5%, the signed mean is +3.7% and the worst 13%), CCSD(T)'s by 5.4% and the ZBL formula's by 9.7%. In its changes between pairs, of a mean 0.61 Å, r²SCAN is off by 21% (the mark was a third), with the right sign in 219 of the 222 over 0.1 Å. Other pairs are unchecked."}, {"for": ["Tc"], "about": "All-electron calculations in PySCF, spin-unrestricted, with scalar relativity (spin-free X2C), Gaussian nuclei, density fitting and no spin–orbit coupling. The basis is Dyall's uncontracted all-electron triple-zeta one, to which we added even-tempered diffuse functions, and d and f functions in its gaps. It has no counterpoise correction. Of the functionals, r²SCAN is the main one, and only ωB97M-V has a term for dispersion. At each distance r²SCAN searched the spins and the numbers of filled σ, π, δ and φ orbitals, in the like double-zeta basis, with real orbitals and the symmetry C2v. It moved one electron at a time, tried the neighbouring distances' configurations and orbitals, and tried opposite spins on the two atoms. The other methods ranked up to twelve of its configurations within 2 eV of its lowest, in that basis. Its own lowest few and each of theirs were then run in the triple-zeta basis, where each method gives its lowest. They all start from r²SCAN's orbitals, so they can miss a state that it puts higher or lacks, as where Hartree–Fock would part the two spins further, or slide into another of the same symmetry. No solution's stability was tested, so one may be a saddle point, and too high. For each free atom, up to eight within 2 eV were run in every method. A d-block atom was also run from every high-spin filling of its s and d orbitals, and of their hybrids. Under about 100 eV, Hartree–Fock then made a like search of its own for the pair, and gives the lower of its two results. MP2 and CCSD(T) weren't run on that search's states. Since r²SCAN doesn't keep Tc's d⁵s², every method, with MP2 and CCSD(T), was also run under about 15 eV from the free atoms' Hartree–Fock orbitals, with Tc in that state and any spins opposed, and gives its lowest result. The turning point of a head-on collision with that energy in the centre-of-mass frame, by interpolating each method's energies. MP2 and CCSD(T) freeze the inner shells of heavy pairs. Hartree–Fock has no correlation, so it's also tallied apart. Pairs of noble gases missed our check against 26 curves of 14 pairs, which were fitted to the scattering of fast beams between 1954 and 1974, and mostly come from one review (Leonas, Sov. Phys. Usp. 15, 266 (1973)). At the middles of those curves, from 0.4 to 78 eV, r²SCAN's closest approach is off by a mean 5.4% (the mark was 5%, the signed mean is +3.7% and the worst 13%), CCSD(T)'s by 5.4% and the ZBL formula's by 9.7%. In its changes between pairs, of a mean 0.61 Å, r²SCAN is off by 21% (the mark was a third), with the right sign in 219 of the 222 over 0.1 Å. Other pairs are unchecked."}], "members": [{"member": "H", "r²SCAN": 2.4, "LDA": 2.1, "PBE0": 2.4, "ωB97M-V": 2.4, "Hartree–Fock": 3.1, "MP2": 2.3, "CCSD(T)": 2.3}, {"member": "He", "r²SCAN": 2.7, "LDA": 2.3, "PBE0": 2.7, "ωB97M-V": 2.7, "Hartree–Fock": 3.1, "MP2": 2.7, "CCSD(T)": 2.7}, {"member": "Li", "r²SCAN": 1.4, "LDA": 0.8, "PBE0": 1.4, "ωB97M-V": 1.3, "Hartree–Fock": 2.1, "MP2": 1.3, "CCSD(T)": 1.3}, {"member": "Be", "r²SCAN": 3.3, "LDA": 2.6, "PBE0": 3.4, "ωB97M-V": 3.5, "Hartree–Fock": 4.0, "MP2": 3.4, "CCSD(T)": 3.5}, {"member": "B", "r²SCAN": 4.0, "LDA": 3.3, "PBE0": 4.0, "ωB97M-V": 4.1, "Hartree–Fock": 4.8, "MP2": 4.1, "CCSD(T)": 4.2}, {"member": "C", "r²SCAN": 2.4, "LDA": 1.8, "PBE0": 2.4, "ωB97M-V": 2.5, "Hartree–Fock": 3.2, "MP2": 2.5, "CCSD(T)": 2.6}, {"member": "N", "r²SCAN": -0.2, "LDA": -0.8, "PBE0": -0.3, "ωB97M-V": -0.2, "Hartree–Fock": 0.5, "MP2": -0.2, "CCSD(T)": -0.1}, {"member": "O", "r²SCAN": -3.0, "LDA": -3.5, "PBE0": -3.0, "ωB97M-V": -2.9, "Hartree–Fock": -2.4, "MP2": -3.0, "CCSD(T)": -2.9}, {"member": "F", "r²SCAN": -4.3, "LDA": -4.8, "PBE0": -4.3, "ωB97M-V": -4.3, "Hartree–Fock": -3.9, "MP2": -4.3, "CCSD(T)": -4.3}, {"member": "Ne", "r²SCAN": -2.3, "LDA": -2.8, "PBE0": -2.3, "ωB97M-V": -2.2, "Hartree–Fock": -2.1, "MP2": -2.2, "CCSD(T)": -2.3}, {"member": "Na", "r²SCAN": -0.9, "LDA": -1.5, "PBE0": -0.9, "ωB97M-V": -0.9, "Hartree–Fock": -0.3, "MP2": -1.0, "CCSD(T)": -0.9}, {"member": "Mg", "r²SCAN": 1.4, "LDA": 0.8, "PBE0": 1.4, "ωB97M-V": 1.6, "Hartree–Fock": 2.0, "MP2": 1.4, "CCSD(T)": 1.5}, {"member": "Al", "r²SCAN": 3.2, "LDA": 2.5, "PBE0": 3.2, "ωB97M-V": 3.2, "Hartree–Fock": 3.9, "MP2": 3.1, "CCSD(T)": 3.2}, {"member": "Si", "r²SCAN": 5.0, "LDA": 4.3, "PBE0": 4.9, "ωB97M-V": 5.0, "Hartree–Fock": 5.7, "MP2": 4.9, "CCSD(T)": 5.0}, {"member": "P", "r²SCAN": 5.8, "LDA": 5.2, "PBE0": 5.8, "ωB97M-V": 5.9, "Hartree–Fock": 6.8, "MP2": 5.9, "CCSD(T)": 6.0}, {"member": "S", "r²SCAN": 5.8, "LDA": 5.1, "PBE0": 5.8, "ωB97M-V": 5.9, "Hartree–Fock": 6.8, "MP2": 5.8, "CCSD(T)": 5.9}, {"member": "Cl", "r²SCAN": 5.6, "LDA": 4.9, "PBE0": 5.5, "ωB97M-V": 5.7, "Hartree–Fock": 6.6, "MP2": 5.5, "CCSD(T)": 5.7}, {"member": "Ar", "r²SCAN": 6.7, "LDA": 5.9, "PBE0": 6.6, "ωB97M-V": 6.8, "Hartree–Fock": 7.7, "MP2": 6.7, "CCSD(T)": 6.8}, {"member": "K", "r²SCAN": 5.7, "LDA": 5.0, "PBE0": 5.7, "ωB97M-V": 5.9, "Hartree–Fock": 7.0, "MP2": 5.8, "CCSD(T)": 6.0}, {"member": "Ca", "r²SCAN": 3.9, "LDA": 3.1, "PBE0": 4.0, "ωB97M-V": 4.2, "Hartree–Fock": 5.4, "MP2": 4.1, "CCSD(T)": 4.4}, {"member": "Sc", "r²SCAN": 1.3, "LDA": 0.6, "PBE0": 1.4, "ωB97M-V": 1.7, "Hartree–Fock": 2.7, "MP2": 1.4, "CCSD(T)": 1.7}, {"member": "Ti", "r²SCAN": -0.9, "LDA": -1.7, "PBE0": -0.9, "ωB97M-V": -0.7, "Hartree–Fock": 0.4, "MP2": -1.1, "CCSD(T)": -0.6}, {"member": "V", "r²SCAN": -2.8, "LDA": -3.6, "PBE0": -2.8, "ωB97M-V": -2.7, "Hartree–Fock": -1.4, "MP2": -3.3, "CCSD(T)": -2.7}, {"member": "Cr", "r²SCAN": -4.4, "LDA": -5.2, "PBE0": -4.3, "ωB97M-V": -4.3, "Hartree–Fock": -2.7, "MP2": -4.8, "CCSD(T)": -4.2}, {"member": "Mn", "r²SCAN": -6.2, "LDA": -7.1, "PBE0": -6.1, "ωB97M-V": -5.9, "Hartree–Fock": -4.0, "MP2": -6.6, "CCSD(T)": -5.9}, {"member": "Fe", "r²SCAN": -8.0, "LDA": -8.8, "PBE0": -7.9, "ωB97M-V": -7.8, "Hartree–Fock": -6.2, "MP2": -8.5, "CCSD(T)": -7.8}, {"member": "Co", "r²SCAN": -9.3, "LDA": -10.0, "PBE0": -9.2, "ωB97M-V": -9.1, "Hartree–Fock": -7.9, "MP2": -9.7, "CCSD(T)": -9.2}, {"member": "Ni", "r²SCAN": -9.9, "LDA": -10.4, "PBE0": -9.8, "ωB97M-V": -9.7, "Hartree–Fock": -8.9, "MP2": -10.0, "CCSD(T)": -9.8}, {"member": "Cu", "r²SCAN": -9.4, "LDA": -9.8, "PBE0": -9.3, "ωB97M-V": -9.2, "Hartree–Fock": -8.9, "MP2": -9.4, "CCSD(T)": -9.4}, {"member": "Zn", "r²SCAN": -7.3, "LDA": -7.7, "PBE0": -7.2, "ωB97M-V": -7.1, "Hartree–Fock": -6.8, "MP2": -7.2, "CCSD(T)": -7.1}, {"member": "Ga", "r²SCAN": -5.6, "LDA": -6.1, "PBE0": -5.5, "ωB97M-V": -5.4, "Hartree–Fock": -4.9, "MP2": -5.6, "CCSD(T)": -5.5}, {"member": "Ge", "r²SCAN": -3.5, "LDA": -4.0, "PBE0": -3.4, "ωB97M-V": -3.3, "Hartree–Fock": -2.7, "MP2": -3.5, "CCSD(T)": -3.3}, {"member": "As", "r²SCAN": -1.6, "LDA": -2.2, "PBE0": -1.6, "ωB97M-V": -1.5, "Hartree–Fock": -0.7, "MP2": -1.5, "CCSD(T)": -1.4}, {"member": "Se", "r²SCAN": -0.2, "LDA": -0.8, "PBE0": -0.2, "ωB97M-V": -0.1, "Hartree–Fock": 0.7, "MP2": -0.2, "CCSD(T)": 0.0}, {"member": "Br", "r²SCAN": 1.0, "LDA": 0.4, "PBE0": 1.0, "ωB97M-V": 1.1, "Hartree–Fock": 1.9, "MP2": 1.0, "CCSD(T)": 1.2}, {"member": "Kr", "r²SCAN": 3.4, "LDA": 2.7, "PBE0": 3.3, "ωB97M-V": 3.5, "Hartree–Fock": 4.2, "MP2": 3.4, "CCSD(T)": 3.6}, {"member": "Rb", "r²SCAN": 3.7, "LDA": 3.1, "PBE0": 3.7, "ωB97M-V": 3.9, "Hartree–Fock": 4.8, "MP2": 3.9, "CCSD(T)": 4.0}, {"member": "Sr", "r²SCAN": 3.2, "LDA": 2.7, "PBE0": 3.3, "ωB97M-V": 3.6, "Hartree–Fock": 4.5, "MP2": 3.7, "CCSD(T)": 3.8}, {"member": "Y", "r²SCAN": 2.1, "LDA": 1.4, "PBE0": 2.1, "ωB97M-V": 2.3, "Hartree–Fock": 3.2, "MP2": 2.3, "CCSD(T)": 2.5}, {"member": "Zr", "r²SCAN": 0.9, "LDA": 0.1, "PBE0": 0.9, "ωB97M-V": 1.1, "Hartree–Fock": 1.9, "MP2": 0.9, "CCSD(T)": 1.2}, {"member": "Nb", "r²SCAN": -0.2, "LDA": -1.1, "PBE0": -0.3, "ωB97M-V": -0.2, "Hartree–Fock": 1.0, "MP2": -0.5, "CCSD(T)": -0.2}, {"member": "Mo", "r²SCAN": -1.2, "LDA": -2.1, "PBE0": -1.3, "ωB97M-V": -1.3, "Hartree–Fock": 0.1, "MP2": -1.4, "CCSD(T)": -1.1}, {"member": "Tc", "r²SCAN": -2.8, "LDA": -3.5, "PBE0": -2.8, "ωB97M-V": -2.7, "Hartree–Fock": -1.5, "MP2": -2.8, "CCSD(T)": -2.5}, {"member": "Ru", "r²SCAN": -3.9, "LDA": -4.5, "PBE0": -3.9, "ωB97M-V": -3.8, "Hartree–Fock": -2.9, "MP2": -4.0, "CCSD(T)": -3.7}, {"member": "Rh", "r²SCAN": -4.5, "LDA": -5.1, "PBE0": -4.5, "ωB97M-V": -4.5, "Hartree–Fock": -3.7, "MP2": -4.6, "CCSD(T)": -4.4}, {"member": "Pd", "r²SCAN": -4.5, "LDA": -5.0, "PBE0": -4.5, "ωB97M-V": -4.3, "Hartree–Fock": -4.0, "MP2": -4.5, "CCSD(T)": -4.4}, {"member": "Ag", "r²SCAN": -3.9, "LDA": -4.4, "PBE0": -3.9, "ωB97M-V": -3.8, "Hartree–Fock": -3.2, "MP2": -4.0, "CCSD(T)": -3.8}, {"member": "Cd", "r²SCAN": -2.3, "LDA": -2.8, "PBE0": -2.2, "ωB97M-V": -2.1, "Hartree–Fock": -1.6, "MP2": -2.3, "CCSD(T)": -2.1}, {"member": "Sn", "r²SCAN": 0.5, "LDA": -0.2, "PBE0": 0.5, "ωB97M-V": 0.6, "Hartree–Fock": 1.3, "MP2": 0.4, "CCSD(T)": 0.6}, {"member": "Sb", "r²SCAN": 2.1, "LDA": 1.4, "PBE0": 2.0, "ωB97M-V": 2.1, "Hartree–Fock": 2.9, "MP2": 2.1, "CCSD(T)": 2.2}, {"member": "Te", "r²SCAN": 3.4, "LDA": 2.7, "PBE0": 3.3, "ωB97M-V": 3.4, "Hartree–Fock": 4.3, "MP2": 3.4, "CCSD(T)": 3.5}, {"member": "I", "r²SCAN": 4.5, "LDA": 3.8, "PBE0": 4.4, "ωB97M-V": 4.6, "Hartree–Fock": 5.4, "MP2": 4.5, "CCSD(T)": 4.7}, {"member": "Xe", "r²SCAN": 6.6, "LDA": 5.9, "PBE0": 6.6, "ωB97M-V": 6.8, "Hartree–Fock": 7.6, "MP2": 6.7, "CCSD(T)": 6.9}, {"member": "Cs", "r²SCAN": 6.6, "LDA": 5.9, "PBE0": 6.6, "ωB97M-V": 6.9, "Hartree–Fock": 7.9, "MP2": 7.0, "CCSD(T)": 7.1}, {"member": "Ba", "r²SCAN": 5.7, "LDA": 5.0, "PBE0": 5.8, "ωB97M-V": 6.0, "Hartree–Fock": 7.2, "MP2": 6.3, "CCSD(T)": 6.4}, {"member": "La", "r²SCAN": 3.8, "LDA": 3.0, "PBE0": 3.9, "ωB97M-V": 4.1, "Hartree–Fock": 5.6, "MP2": 4.5, "CCSD(T)": 4.7}, {"member": "Lu", "r²SCAN": -6.1, "LDA": -6.7, "PBE0": -6.0, "ωB97M-V": -5.8, "Hartree–Fock": -5.0, "MP2": -6.4, "CCSD(T)": -5.9}, {"member": "Hf", "r²SCAN": -5.9, "LDA": -6.5, "PBE0": -5.8, "ωB97M-V": -5.6, "Hartree–Fock": -4.7, "MP2": -6.1, "CCSD(T)": -5.7}, {"member": "Ta", "r²SCAN": -5.9, "LDA": -6.6, "PBE0": -5.8, "ωB97M-V": -5.6, "Hartree–Fock": -4.7, "MP2": -6.2, "CCSD(T)": -5.7}, {"member": "W", "r²SCAN": -5.9, "LDA": -6.6, "PBE0": -5.8, "ωB97M-V": -5.8, "Hartree–Fock": -4.5, "MP2": -6.3, "CCSD(T)": -5.9}, {"member": "Re", "r²SCAN": -6.2, "LDA": -6.9, "PBE0": -6.2, "ωB97M-V": -6.0, "Hartree–Fock": -4.9, "MP2": -6.5, "CCSD(T)": -6.1}, {"member": "Os", "r²SCAN": -6.8, "LDA": -7.4, "PBE0": -6.8, "ωB97M-V": -6.6, "Hartree–Fock": -5.8, "MP2": -7.0, "CCSD(T)": -6.7}, {"member": "Ir", "r²SCAN": -7.0, "LDA": -7.6, "PBE0": -7.0, "ωB97M-V": -6.9, "Hartree–Fock": -6.2, "MP2": -7.1, "CCSD(T)": -6.9}, {"member": "Pt", "r²SCAN": -6.8, "LDA": -7.3, "PBE0": -6.8, "ωB97M-V": -6.7, "Hartree–Fock": -6.1, "MP2": -6.9, "CCSD(T)": -6.7}, {"member": "Au", "r²SCAN": -6.0, "LDA": -6.5, "PBE0": -6.0, "ωB97M-V": -5.9, "Hartree–Fock": -5.3, "MP2": -6.1, "CCSD(T)": -5.9}, {"member": "Hg", "r²SCAN": -4.1, "LDA": -4.7, "PBE0": -4.2, "ωB97M-V": -4.1, "Hartree–Fock": -3.6, "MP2": -4.2, "CCSD(T)": -4.0}, {"member": "Tl", "r²SCAN": -3.0, "LDA": -3.6, "PBE0": -3.1, "ωB97M-V": -3.0, "Hartree–Fock": -2.4, "MP2": -3.1, "CCSD(T)": -2.9}, {"member": "Pb", "r²SCAN": -1.5, "LDA": -2.1, "PBE0": -1.6, "ωB97M-V": -1.5, "Hartree–Fock": -0.7, "MP2": -1.5, "CCSD(T)": -1.4}, {"member": "Bi", "r²SCAN": 0.0, "LDA": -0.7, "PBE0": -0.1, "ωB97M-V": 0.1, "Hartree–Fock": 0.9, "MP2": 0.0, "CCSD(T)": 0.2}], "agreement": {"margin": 0.5, "all methods but Hartree–Fock": {"on_each_member's_sign": {"agree": 62, "disagree": 0, "too_close_to_tell": 7}, "on_each_pair's_order": {"agree": 2166, "disagree": 0, "too_close_to_tell": 180}}, "all methods": {"on_each_member's_sign": {"agree": 59, "disagree": 3, "too_close_to_tell": 7}, "on_each_pair's_order": {"agree": 2137, "disagree": 7, "too_close_to_tell": 202}}, "LDA against r²SCAN": {"on_each_member's_sign": {"agree": 62, "disagree": 0, "too_close_to_tell": 7}, "on_each_pair's_order": {"agree": 2183, "disagree": 0, "too_close_to_tell": 163}, "mean_difference": -0.639, "mean_absolute_difference_as_percent_of_the_mean_size": 16.0, "mean_absolute_difference_in_changes_between_members_as_percent_of_their_mean_size": 2.6}, "PBE0 against r²SCAN": {"on_each_member's_sign": {"agree": 64, "disagree": 0, "too_close_to_tell": 5}, "on_each_pair's_order": {"agree": 2202, "disagree": 0, "too_close_to_tell": 144}, "mean_difference": 0.0087, "mean_absolute_difference_as_percent_of_the_mean_size": 1.2, "mean_absolute_difference_in_changes_between_members_as_percent_of_their_mean_size": 1.4}, "ωB97M-V against r²SCAN": {"on_each_member's_sign": {"agree": 64, "disagree": 0, "too_close_to_tell": 5}, "on_each_pair's_order": {"agree": 2192, "disagree": 0, "too_close_to_tell": 154}, "mean_difference": 0.133, "mean_absolute_difference_as_percent_of_the_mean_size": 3.5, "mean_absolute_difference_in_changes_between_members_as_percent_of_their_mean_size": 2.3}, "MP2 against r²SCAN": {"on_each_member's_sign": {"agree": 64, "disagree": 0, "too_close_to_tell": 5}, "on_each_pair's_order": {"agree": 2181, "disagree": 0, "too_close_to_tell": 165}, "mean_difference": -0.0348, "mean_absolute_difference_as_percent_of_the_mean_size": 3.6, "mean_absolute_difference_in_changes_between_members_as_percent_of_their_mean_size": 4.2}, "CCSD(T) against r²SCAN": {"on_each_member's_sign": {"agree": 64, "disagree": 0, "too_close_to_tell": 5}, "on_each_pair's_order": {"agree": 2190, "disagree": 0, "too_close_to_tell": 156}, "mean_difference": 0.177, "mean_absolute_difference_as_percent_of_the_mean_size": 4.6, "mean_absolute_difference_in_changes_between_members_as_percent_of_their_mean_size": 3.2}, "Hartree–Fock against r²SCAN": {"on_each_member's_sign": {"agree": 61, "disagree": 0, "too_close_to_tell": 8}, "on_each_pair's_order": {"agree": 2162, "disagree": 2, "too_close_to_tell": 182}, "mean_difference": 0.968, "mean_absolute_difference_as_percent_of_the_mean_size": 24.2, "mean_absolute_difference_in_changes_between_members_as_percent_of_their_mean_size": 7.7}}}, {"quantity": "the closest approach at 1000 eV, in Å", "methods_and_checks": [{"for": ["H", "He", "Li", "Be", "B", "C", "N", "O", "F", "Ne", "Na", "Mg", "Al", "Si", "P", "S", "Cl", "Ar", "K", "Ca", "Sc", "Ti", "V", "Cr", "Mn", "Fe", "Co", "Ni", "Cu", "Zn", "Ga", "Ge", "As", "Se", "Br", "Kr", "Rb", "Sr", "Y", "Zr", "Nb", "Mo", "Ru", "Rh", "Pd", "Ag", "Cd", "Sn", "Sb", "Te", "I", "Xe", "Cs", "Ba", "La", "Lu", "Hf", "Ta", "W", "Re", "Os", "Ir", "Pt", "Au", "Hg", "Tl", "Pb", "Bi"], "about": "All-electron calculations in PySCF, spin-unrestricted, with scalar relativity (spin-free X2C), Gaussian nuclei, density fitting and no spin–orbit coupling. The basis is Dyall's uncontracted all-electron triple-zeta one, to which we added even-tempered diffuse functions, and d and f functions in its gaps. It has no counterpoise correction. Of the functionals, r²SCAN is the main one, and only ωB97M-V has a term for dispersion. At each distance r²SCAN searched the spins and the numbers of filled σ, π, δ and φ orbitals, in the like double-zeta basis, with real orbitals and the symmetry C2v. It moved one electron at a time, tried the neighbouring distances' configurations and orbitals, and tried opposite spins on the two atoms. The other methods ranked up to twelve of its configurations within 2 eV of its lowest, in that basis. Its own lowest few and each of theirs were then run in the triple-zeta basis, where each method gives its lowest. They all start from r²SCAN's orbitals, so they can miss a state that it puts higher or lacks, as where Hartree–Fock would part the two spins further, or slide into another of the same symmetry. No solution's stability was tested, so one may be a saddle point, and too high. For each free atom, up to eight within 2 eV were run in every method. A d-block atom was also run from every high-spin filling of its s and d orbitals, and of their hybrids. Under about 100 eV, Hartree–Fock then made a like search of its own for the pair, and gives the lower of its two results. MP2 and CCSD(T) weren't run on that search's states. The turning point of a head-on collision with that energy in the centre-of-mass frame, by interpolating each method's energies. MP2 and CCSD(T) freeze the inner shells of heavy pairs. Hartree–Fock has no correlation, so it's also tallied apart. Pairs of noble gases missed our check against 26 curves of 14 pairs, which were fitted to the scattering of fast beams between 1954 and 1974, and mostly come from one review (Leonas, Sov. Phys. Usp. 15, 266 (1973)). At the middles of those curves, from 0.4 to 78 eV, r²SCAN's closest approach is off by a mean 5.4% (the mark was 5%, the signed mean is +3.7% and the worst 13%), CCSD(T)'s by 5.4% and the ZBL formula's by 9.7%. In its changes between pairs, of a mean 0.61 Å, r²SCAN is off by 21% (the mark was a third), with the right sign in 219 of the 222 over 0.1 Å. Other pairs are unchecked."}, {"for": ["Tc"], "about": "All-electron calculations in PySCF, spin-unrestricted, with scalar relativity (spin-free X2C), Gaussian nuclei, density fitting and no spin–orbit coupling. The basis is Dyall's uncontracted all-electron triple-zeta one, to which we added even-tempered diffuse functions, and d and f functions in its gaps. It has no counterpoise correction. Of the functionals, r²SCAN is the main one, and only ωB97M-V has a term for dispersion. At each distance r²SCAN searched the spins and the numbers of filled σ, π, δ and φ orbitals, in the like double-zeta basis, with real orbitals and the symmetry C2v. It moved one electron at a time, tried the neighbouring distances' configurations and orbitals, and tried opposite spins on the two atoms. The other methods ranked up to twelve of its configurations within 2 eV of its lowest, in that basis. Its own lowest few and each of theirs were then run in the triple-zeta basis, where each method gives its lowest. They all start from r²SCAN's orbitals, so they can miss a state that it puts higher or lacks, as where Hartree–Fock would part the two spins further, or slide into another of the same symmetry. No solution's stability was tested, so one may be a saddle point, and too high. For each free atom, up to eight within 2 eV were run in every method. A d-block atom was also run from every high-spin filling of its s and d orbitals, and of their hybrids. Under about 100 eV, Hartree–Fock then made a like search of its own for the pair, and gives the lower of its two results. MP2 and CCSD(T) weren't run on that search's states. Since r²SCAN doesn't keep Tc's d⁵s², every method, with MP2 and CCSD(T), was also run under about 15 eV from the free atoms' Hartree–Fock orbitals, with Tc in that state and any spins opposed, and gives its lowest result. The turning point of a head-on collision with that energy in the centre-of-mass frame, by interpolating each method's energies. MP2 and CCSD(T) freeze the inner shells of heavy pairs. Hartree–Fock has no correlation, so it's also tallied apart. Pairs of noble gases missed our check against 26 curves of 14 pairs, which were fitted to the scattering of fast beams between 1954 and 1974, and mostly come from one review (Leonas, Sov. Phys. Usp. 15, 266 (1973)). At the middles of those curves, from 0.4 to 78 eV, r²SCAN's closest approach is off by a mean 5.4% (the mark was 5%, the signed mean is +3.7% and the worst 13%), CCSD(T)'s by 5.4% and the ZBL formula's by 9.7%. In its changes between pairs, of a mean 0.61 Å, r²SCAN is off by 21% (the mark was a third), with the right sign in 219 of the 222 over 0.1 Å. Other pairs are unchecked."}], "members": [{"member": "H", "r²SCAN": 0.121, "LDA": 0.121, "PBE0": 0.121, "ωB97M-V": 0.121, "Hartree–Fock": 0.122, "MP2": 0.121, "CCSD(T)": 0.121}, {"member": "He", "r²SCAN": 0.183, "LDA": 0.183, "PBE0": 0.183, "ωB97M-V": 0.183, "Hartree–Fock": 0.183, "MP2": 0.183, "CCSD(T)": 0.183}, {"member": "Li", "r²SCAN": 0.23, "LDA": 0.229, "PBE0": 0.23, "ωB97M-V": 0.23, "Hartree–Fock": 0.23, "MP2": 0.23, "CCSD(T)": 0.23}, {"member": "Be", "r²SCAN": 0.265, "LDA": 0.264, "PBE0": 0.265, "ωB97M-V": 0.265, "Hartree–Fock": 0.265, "MP2": 0.265, "CCSD(T)": 0.265}, {"member": "B", "r²SCAN": 0.289, "LDA": 0.289, "PBE0": 0.289, "ωB97M-V": 0.289, "Hartree–Fock": 0.29, "MP2": 0.289, "CCSD(T)": 0.29}, {"member": "C", "r²SCAN": 0.308, "LDA": 0.307, "PBE0": 0.308, "ωB97M-V": 0.308, "Hartree–Fock": 0.309, "MP2": 0.308, "CCSD(T)": 0.308}, {"member": "N", "r²SCAN": 0.323, "LDA": 0.322, "PBE0": 0.323, "ωB97M-V": 0.323, "Hartree–Fock": 0.324, "MP2": 0.323, "CCSD(T)": 0.323}, {"member": "O", "r²SCAN": 0.336, "LDA": 0.336, "PBE0": 0.336, "ωB97M-V": 0.336, "Hartree–Fock": 0.337, "MP2": 0.336, "CCSD(T)": 0.336}, {"member": "F", "r²SCAN": 0.351, "LDA": 0.35, "PBE0": 0.351, "ωB97M-V": 0.351, "Hartree–Fock": 0.351, "MP2": 0.351, "CCSD(T)": 0.351}, {"member": "Ne", "r²SCAN": 0.367, "LDA": 0.366, "PBE0": 0.367, "ωB97M-V": 0.367, "Hartree–Fock": 0.367, "MP2": 0.367, "CCSD(T)": 0.367}, {"member": "Na", "r²SCAN": 0.383, "LDA": 0.382, "PBE0": 0.383, "ωB97M-V": 0.383, "Hartree–Fock": 0.384, "MP2": 0.383, "CCSD(T)": 0.383}, {"member": "Mg", "r²SCAN": 0.399, "LDA": 0.398, "PBE0": 0.399, "ωB97M-V": 0.399, "Hartree–Fock": 0.4, "MP2": 0.399, "CCSD(T)": 0.4}, {"member": "Al", "r²SCAN": 0.413, "LDA": 0.412, "PBE0": 0.413, "ωB97M-V": 0.413, "Hartree–Fock": 0.414, "MP2": 0.413, "CCSD(T)": 0.413}, {"member": "Si", "r²SCAN": 0.422, "LDA": 0.421, "PBE0": 0.422, "ωB97M-V": 0.422, "Hartree–Fock": 0.423, "MP2": 0.422, "CCSD(T)": 0.422}, {"member": "P", "r²SCAN": 0.428, "LDA": 0.427, "PBE0": 0.428, "ωB97M-V": 0.428, "Hartree–Fock": 0.429, "MP2": 0.428, "CCSD(T)": 0.428}, {"member": "S", "r²SCAN": 0.434, "LDA": 0.433, "PBE0": 0.434, "ωB97M-V": 0.434, "Hartree–Fock": 0.435, "MP2": 0.434, "CCSD(T)": 0.434}, {"member": "Cl", "r²SCAN": 0.44, "LDA": 0.439, "PBE0": 0.44, "ωB97M-V": 0.44, "Hartree–Fock": 0.441, "MP2": 0.44, "CCSD(T)": 0.44}, {"member": "Ar", "r²SCAN": 0.447, "LDA": 0.446, "PBE0": 0.447, "ωB97M-V": 0.447, "Hartree–Fock": 0.448, "MP2": 0.447, "CCSD(T)": 0.447}, {"member": "K", "r²SCAN": 0.453, "LDA": 0.452, "PBE0": 0.453, "ωB97M-V": 0.453, "Hartree–Fock": 0.454, "MP2": 0.453, "CCSD(T)": 0.453}, {"member": "Ca", "r²SCAN": 0.458, "LDA": 0.457, "PBE0": 0.458, "ωB97M-V": 0.458, "Hartree–Fock": 0.459, "MP2": 0.458, "CCSD(T)": 0.458}, {"member": "Sc", "r²SCAN": 0.462, "LDA": 0.461, "PBE0": 0.462, "ωB97M-V": 0.463, "Hartree–Fock": 0.463, "MP2": 0.462, "CCSD(T)": 0.462}, {"member": "Ti", "r²SCAN": 0.466, "LDA": 0.464, "PBE0": 0.466, "ωB97M-V": 0.466, "Hartree–Fock": 0.467, "MP2": 0.466, "CCSD(T)": 0.466}, {"member": "V", "r²SCAN": 0.468, "LDA": 0.467, "PBE0": 0.468, "ωB97M-V": 0.469, "Hartree–Fock": 0.47, "MP2": 0.468, "CCSD(T)": 0.469}, {"member": "Cr", "r²SCAN": 0.471, "LDA": 0.469, "PBE0": 0.471, "ωB97M-V": 0.471, "Hartree–Fock": 0.472, "MP2": 0.471, "CCSD(T)": 0.471}, {"member": "Mn", "r²SCAN": 0.473, "LDA": 0.471, "PBE0": 0.473, "ωB97M-V": 0.473, "Hartree–Fock": 0.474, "MP2": 0.473, "CCSD(T)": 0.473}, {"member": "Fe", "r²SCAN": 0.475, "LDA": 0.474, "PBE0": 0.475, "ωB97M-V": 0.475, "Hartree–Fock": 0.476, "MP2": 0.475, "CCSD(T)": 0.475}, {"member": "Co", "r²SCAN": 0.478, "LDA": 0.477, "PBE0": 0.478, "ωB97M-V": 0.479, "Hartree–Fock": 0.479, "MP2": 0.478, "CCSD(T)": 0.479}, {"member": "Ni", "r²SCAN": 0.484, "LDA": 0.483, "PBE0": 0.484, "ωB97M-V": 0.484, "Hartree–Fock": 0.485, "MP2": 0.484, "CCSD(T)": 0.484}, {"member": "Cu", "r²SCAN": 0.491, "LDA": 0.49, "PBE0": 0.491, "ωB97M-V": 0.491, "Hartree–Fock": 0.491, "MP2": 0.491, "CCSD(T)": 0.491}, {"member": "Zn", "r²SCAN": 0.498, "LDA": 0.497, "PBE0": 0.498, "ωB97M-V": 0.498, "Hartree–Fock": 0.499, "MP2": 0.498, "CCSD(T)": 0.498}, {"member": "Ga", "r²SCAN": 0.505, "LDA": 0.504, "PBE0": 0.505, "ωB97M-V": 0.505, "Hartree–Fock": 0.506, "MP2": 0.505, "CCSD(T)": 0.505}, {"member": "Ge", "r²SCAN": 0.511, "LDA": 0.51, "PBE0": 0.511, "ωB97M-V": 0.511, "Hartree–Fock": 0.512, "MP2": 0.512, "CCSD(T)": 0.512}, {"member": "As", "r²SCAN": 0.516, "LDA": 0.515, "PBE0": 0.516, "ωB97M-V": 0.517, "Hartree–Fock": 0.517, "MP2": 0.517, "CCSD(T)": 0.517}, {"member": "Se", "r²SCAN": 0.521, "LDA": 0.52, "PBE0": 0.521, "ωB97M-V": 0.521, "Hartree–Fock": 0.522, "MP2": 0.522, "CCSD(T)": 0.522}, {"member": "Br", "r²SCAN": 0.526, "LDA": 0.525, "PBE0": 0.526, "ωB97M-V": 0.526, "Hartree–Fock": 0.526, "MP2": 0.526, "CCSD(T)": 0.526}, {"member": "Kr", "r²SCAN": 0.53, "LDA": 0.529, "PBE0": 0.53, "ωB97M-V": 0.531, "Hartree–Fock": 0.531, "MP2": 0.531, "CCSD(T)": 0.531}, {"member": "Rb", "r²SCAN": 0.534, "LDA": 0.532, "PBE0": 0.533, "ωB97M-V": 0.534, "Hartree–Fock": 0.535, "MP2": 0.534, "CCSD(T)": 0.534}, {"member": "Sr", "r²SCAN": 0.536, "LDA": 0.535, "PBE0": 0.536, "ωB97M-V": 0.536, "Hartree–Fock": 0.537, "MP2": 0.537, "CCSD(T)": 0.537}, {"member": "Y", "r²SCAN": 0.538, "LDA": 0.537, "PBE0": 0.538, "ωB97M-V": 0.538, "Hartree–Fock": 0.539, "MP2": 0.538, "CCSD(T)": 0.538}, {"member": "Zr", "r²SCAN": 0.54, "LDA": 0.539, "PBE0": 0.54, "ωB97M-V": 0.541, "Hartree–Fock": 0.541, "MP2": 0.541, "CCSD(T)": 0.541}, {"member": "Nb", "r²SCAN": 0.544, "LDA": 0.542, "PBE0": 0.544, "ωB97M-V": 0.544, "Hartree–Fock": 0.545, "MP2": 0.544, "CCSD(T)": 0.544}, {"member": "Mo", "r²SCAN": 0.547, "LDA": 0.546, "PBE0": 0.547, "ωB97M-V": 0.547, "Hartree–Fock": 0.548, "MP2": 0.547, "CCSD(T)": 0.548}, {"member": "Tc", "r²SCAN": 0.55, "LDA": 0.549, "PBE0": 0.55, "ωB97M-V": 0.55, "Hartree–Fock": 0.552, "MP2": 0.551, "CCSD(T)": 0.551}, {"member": "Ru", "r²SCAN": 0.553, "LDA": 0.552, "PBE0": 0.553, "ωB97M-V": 0.553, "Hartree–Fock": 0.554, "MP2": 0.554, "CCSD(T)": 0.554}, {"member": "Rh", "r²SCAN": 0.557, "LDA": 0.555, "PBE0": 0.557, "ωB97M-V": 0.557, "Hartree–Fock": 0.558, "MP2": 0.557, "CCSD(T)": 0.557}, {"member": "Pd", "r²SCAN": 0.561, "LDA": 0.56, "PBE0": 0.561, "ωB97M-V": 0.561, "Hartree–Fock": 0.562, "MP2": 0.562, "CCSD(T)": 0.562}, {"member": "Ag", "r²SCAN": 0.567, "LDA": 0.565, "PBE0": 0.566, "ωB97M-V": 0.567, "Hartree–Fock": 0.568, "MP2": 0.567, "CCSD(T)": 0.567}, {"member": "Cd", "r²SCAN": 0.572, "LDA": 0.571, "PBE0": 0.572, "ωB97M-V": 0.573, "Hartree–Fock": 0.574, "MP2": 0.573, "CCSD(T)": 0.573}, {"member": "Sn", "r²SCAN": 0.582, "LDA": 0.581, "PBE0": 0.582, "ωB97M-V": 0.582, "Hartree–Fock": 0.584, "MP2": 0.583, "CCSD(T)": 0.583}, {"member": "Sb", "r²SCAN": 0.586, "LDA": 0.585, "PBE0": 0.586, "ωB97M-V": 0.587, "Hartree–Fock": 0.588, "MP2": 0.587, "CCSD(T)": 0.587}, {"member": "Te", "r²SCAN": 0.589, "LDA": 0.588, "PBE0": 0.589, "ωB97M-V": 0.59, "Hartree–Fock": 0.591, "MP2": 0.59, "CCSD(T)": 0.59}, {"member": "I", "r²SCAN": 0.592, "LDA": 0.59, "PBE0": 0.592, "ωB97M-V": 0.592, "Hartree–Fock": 0.594, "MP2": 0.593, "CCSD(T)": 0.593}, {"member": "Xe", "r²SCAN": 0.594, "LDA": 0.592, "PBE0": 0.594, "ωB97M-V": 0.594, "Hartree–Fock": 0.596, "MP2": 0.595, "CCSD(T)": 0.595}, {"member": "Cs", "r²SCAN": 0.593, "LDA": 0.591, "PBE0": 0.593, "ωB97M-V": 0.593, "Hartree–Fock": 0.596, "MP2": 0.595, "CCSD(T)": 0.595}, {"member": "Ba", "r²SCAN": 0.592, "LDA": 0.59, "PBE0": 0.592, "ωB97M-V": 0.592, "Hartree–Fock": 0.594, "MP2": 0.593, "CCSD(T)": 0.593}, {"member": "La", "r²SCAN": 0.589, "LDA": 0.587, "PBE0": 0.589, "ωB97M-V": 0.589, "Hartree–Fock": 0.592, "MP2": 0.59, "CCSD(T)": 0.591}, {"member": "Lu", "r²SCAN": 0.581, "LDA": 0.58, "PBE0": 0.581, "ωB97M-V": 0.581, "Hartree–Fock": 0.581, "MP2": 0.58, "CCSD(T)": 0.581}, {"member": "Hf", "r²SCAN": 0.583, "LDA": 0.582, "PBE0": 0.583, "ωB97M-V": 0.583, "Hartree–Fock": 0.583, "MP2": 0.583, "CCSD(T)": 0.583}, {"member": "Ta", "r²SCAN": 0.586, "LDA": 0.584, "PBE0": 0.585, "ωB97M-V": 0.586, "Hartree–Fock": 0.586, "MP2": 0.585, "CCSD(T)": 0.586}, {"member": "W", "r²SCAN": 0.589, "LDA": 0.588, "PBE0": 0.589, "ωB97M-V": 0.589, "Hartree–Fock": 0.59, "MP2": 0.589, "CCSD(T)": 0.589}, {"member": "Re", "r²SCAN": 0.592, "LDA": 0.591, "PBE0": 0.592, "ωB97M-V": 0.592, "Hartree–Fock": 0.593, "MP2": 0.592, "CCSD(T)": 0.592}, {"member": "Os", "r²SCAN": 0.595, "LDA": 0.594, "PBE0": 0.595, "ωB97M-V": 0.596, "Hartree–Fock": 0.596}, {"member": "Ir", "r²SCAN": 0.599, "LDA": 0.597, "PBE0": 0.599, "ωB97M-V": 0.599, "Hartree–Fock": 0.599, "MP2": 0.599, "CCSD(T)": 0.599}, {"member": "Pt", "r²SCAN": 0.603, "LDA": 0.602, "PBE0": 0.603, "ωB97M-V": 0.604, "Hartree–Fock": 0.604, "MP2": 0.604, "CCSD(T)": 0.604}, {"member": "Au", "r²SCAN": 0.609, "LDA": 0.608, "PBE0": 0.609, "ωB97M-V": 0.609, "Hartree–Fock": 0.61, "MP2": 0.609, "CCSD(T)": 0.609}, {"member": "Hg", "r²SCAN": 0.615, "LDA": 0.613, "PBE0": 0.615, "ωB97M-V": 0.615, "Hartree–Fock": 0.616, "MP2": 0.615, "CCSD(T)": 0.615}, {"member": "Tl", "r²SCAN": 0.62, "LDA": 0.618, "PBE0": 0.619, "ωB97M-V": 0.62, "Hartree–Fock": 0.621, "MP2": 0.62, "CCSD(T)": 0.62}, {"member": "Pb", "r²SCAN": 0.624, "LDA": 0.623, "PBE0": 0.624, "ωB97M-V": 0.624, "Hartree–Fock": 0.626, "MP2": 0.625, "CCSD(T)": 0.625}, {"member": "Bi", "r²SCAN": 0.629, "LDA": 0.627, "PBE0": 0.628, "ωB97M-V": 0.629, "Hartree–Fock": 0.63, "MP2": 0.629, "CCSD(T)": 0.629}], "agreement": {"margin": 0.005, "all methods but Hartree–Fock": {"on_each_member's_sign": {"agree": 69, "disagree": 0}, "on_each_pair's_order": {"agree": 2251, "disagree": 0, "too_close_to_tell": 95}}, "all methods": {"on_each_member's_sign": {"agree": 69, "disagree": 0}, "on_each_pair's_order": {"agree": 2247, "disagree": 0, "too_close_to_tell": 99}}, "LDA against r²SCAN": {"on_each_member's_sign": {"agree": 69, "disagree": 0}, "on_each_pair's_order": {"agree": 2256, "disagree": 0, "too_close_to_tell": 90}, "mean_difference": -0.00119, "mean_absolute_difference_as_percent_of_the_mean_size": 0.2, "mean_absolute_difference_in_changes_between_members_as_percent_of_their_mean_size": 0.4}, "PBE0 against r²SCAN": {"on_each_member's_sign": {"agree": 69, "disagree": 0}, "on_each_pair's_order": {"agree": 2261, "disagree": 0, "too_close_to_tell": 85}, "mean_difference": -7.25e-05, "mean_absolute_difference_as_percent_of_the_mean_size": 0.0, "mean_absolute_difference_in_changes_between_members_as_percent_of_their_mean_size": 0.1}, "ωB97M-V against r²SCAN": {"on_each_member's_sign": {"agree": 69, "disagree": 0}, "on_each_pair's_order": {"agree": 2256, "disagree": 0, "too_close_to_tell": 90}, "mean_difference": 0.000159, "mean_absolute_difference_as_percent_of_the_mean_size": 0.0, "mean_absolute_difference_in_changes_between_members_as_percent_of_their_mean_size": 0.2}, "MP2 against r²SCAN": {"on_each_member's_sign": {"agree": 68, "disagree": 0}, "on_each_pair's_order": {"agree": 2196, "disagree": 0, "too_close_to_tell": 82}, "mean_difference": 0.000279, "mean_absolute_difference_as_percent_of_the_mean_size": 0.1, "mean_absolute_difference_in_changes_between_members_as_percent_of_their_mean_size": 0.4}, "CCSD(T) against r²SCAN": {"on_each_member's_sign": {"agree": 68, "disagree": 0}, "on_each_pair's_order": {"agree": 2195, "disagree": 0, "too_close_to_tell": 83}, "mean_difference": 0.000397, "mean_absolute_difference_as_percent_of_the_mean_size": 0.1, "mean_absolute_difference_in_changes_between_members_as_percent_of_their_mean_size": 0.4}, "Hartree–Fock against r²SCAN": {"on_each_member's_sign": {"agree": 69, "disagree": 0}, "on_each_pair's_order": {"agree": 2256, "disagree": 0, "too_close_to_tell": 90}, "mean_difference": 0.00104, "mean_absolute_difference_as_percent_of_the_mean_size": 0.2, "mean_absolute_difference_in_changes_between_members_as_percent_of_their_mean_size": 0.5}}}]}